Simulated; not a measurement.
{"formula": "Mn3Si", "space_group": "I4/mmm", "property": "magnetic ordering temperature, exchange couplings and magnons", "method": {"name": "r²SCAN linear response, with a classical Monte Carlo", "program": "The DFT code and UppASD 6.0.2"}, "notes": ["These values belong to the calculated collinear order, which may well not be the real one, and another order would have others.", "The spins are turned slightly, with all the electrons free to relax, and the energy is mapped on E = −Σ J e·e over pairs of unit vectors, so a positive J favours parallel spins.", "The model leaves out anisotropy, which can hold a collinear order against a small gain.", "The Curie–Weiss temperature is much rougher than an ordering temperature, and can have the wrong sign where couplings compete.", "A coupling's neighbours are the number of such pairs that an atom of its first site has, on average.", "An element's sites are numbered as they come in the structure.", "The remaining notes are on the crystal's structure and ground state.", "r²SCAN can give a metal moments that are too large, or that the real one lacks, and can choose the wrong order.", "r²SCAN's large moments on Mn made several metals' volumes over 5% too large in our tests."], "caution": "Some of these results are doubtful; see the notes after them.", "values": {"curie_temperature_K": null, "mean_field_temperature_K": null, "curie_weiss_temperature_K": -221, "model_keeps_the_order": false, "magnon_bandwidth_meV": null, "mean_spins_with_what_they_induce_μB": {"Mn1": 3.35, "Mn2": 2.22}, "chief_couplings": [{"pair": "Mn1–Mn2", "distance_Å": 2.55, "neighbours": 8, "spins": "opposed", "J_meV": 4.7}, {"pair": "Mn1–Mn2", "distance_Å": 4.49, "neighbours": 16, "spins": "opposed", "J_meV": -12.8}, {"pair": "Mn2–Mn2", "distance_Å": 2.61, "neighbours": 4, "spins": "parallel", "J_meV": -58.6}, {"pair": "Mn2–Mn2", "distance_Å": 3.53, "neighbours": 2, "spins": "parallel", "J_meV": 48.8}, {"pair": "Mn2–Mn2", "distance_Å": 3.69, "neighbours": 4, "spins": "parallel", "J_meV": 12.3}, {"pair": "Mn2–Mn2", "distance_Å": 4.39, "neighbours": 8, "spins": "parallel", "J_meV": -11.3}, {"pair": "Mn2–Mn2", "distance_Å": 5.11, "neighbours": 4, "spins": "parallel", "J_meV": 11.5}, {"pair": "Mn2–Mn2", "distance_Å": 5.11, "neighbours": 4, "spins": "parallel", "J_meV": 7.0}, {"pair": "Mn1–Mn1", "distance_Å": 3.69, "neighbours": 4, "spins": "parallel", "J_meV": 11.3}, {"pair": "Mn1–Mn1", "distance_Å": 5.22, "neighbours": 4, "spins": "parallel", "J_meV": 13.7}]}, "structure": {"cell": {"a": 3.692, "c": 7.059}, "sites": [["Mn", "2a", 0, 0, 0], ["Mn", "4d", 0, 0.5, 0.25], ["Si", "2b", 0, 0, 0.5]], "relaxed_in": "r²SCAN", "starting_structure": "a calculated one from the Alexandria database"}, "ground_state": {"method": "r²SCAN", "program": "dft", "energy_above_hull_meV_per_atom": 0, "magnetic_order": "ferrimagnetic"}, "notes_on_the_results": {"notes": ["In this calculation it is a metal.", "All of one atom's couplings add up to: Mn1 +140, Mn2 −6.96 meV. In such a sum each counts as positive where it favours this order. The model fades them out between 12 and 24 Å, and each sum is of the faded ones, though the chief couplings are given whole. Couplings that aren't listed change these sums markedly. In the model, parallel spins lie 58 meV per spin above this order, with the structure held.", "Cooled in UppASD, the model ends in a spiral or canted state, 180 meV per spin below this order. That gain is 89.5% of the cooled state's energy. In that state the Mn2–Mn2 pairs at 2.61 Å that are parallel in this order have a mean cosine of −1.00, and the Mn1–Mn2 pairs at 4.49 Å that are opposed in this order have a mean cosine of 0.00.", "In a classical Monte Carlo (UppASD) the cooled state orders at 1550 K, against 1980 K in mean field. Since that state isn't the collinear order that was calculated, neither of its temperatures is given as a value. Couplings from small turns may not hold so far from the calculated order, so they suggest only that turning some spins would lower it. In a ferrimagnet the Curie–Weiss temperature describes only the susceptibility far above the transition, and says little about the transition itself.", "The response is on a k-mesh of 2,025 points, with a smearing of 0.1 eV.", "A metal's distant couplings converge slowly. In our test on 142 metals of up to 16 atoms, by the force theorem, a k-mesh 1.5 times as fine, with the couplings faded out by 36 Å, changed the mean-field temperature by a median 1%. It changed those stiffnesses and magnon speeds that we would give as values by a median 3%, and one in ten by over 14%, and it reversed the order's stability against small turns in 9 of the metals.", "The remaining notes are on the crystal's structure and ground state.", "The crystal's relaxation moved far from the starting structure.", "The crystal's relaxation began in space group Immm with 4 atoms in the primitive cell, and ended within 0.03 Å of the higher symmetry of space group I4/mmm."]}, "run_times": {"this_property": ["r²SCAN single point (4 atoms, 288 k-points, spin-polarised, light settings): 5 s on 4 vCPUs (AMD EPYC).", "r²SCAN single point with exchange couplings (4 atoms, 2,025 k-points, spin-polarised): 6.0 min on 4 vCPUs (Intel Xeon).", "UppASD, classical Heisenberg Monte Carlo temperature scan with the model's ground state (3 spins and 5,419 couplings per cell, supercells of some thousands of spins): 15 min on 4 vCPUs (Intel Xeon).", "Together these used 85 vCPU-minutes."]}}